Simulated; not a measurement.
{"material": "amorphous As₂₉Sb₂₂Se₃₀Te₁₉", "nominal_atomic_percent": {"As": 29.0, "Sb": 22.0, "Se": 30.0, "Te": 19.0}, "how_its_cells_were_made": "A learned potential (a NEP) cooled 6 melts of about 100 atoms (starting temperature 1200 K) at 0.7 to 2.1 K/ps, under 0.3 GPa, and another, PET-MAD, annealed them. VASP, in r²SCAN+rVV10 without spin, then relaxed each glass's atoms and volume at 0 K. The melts were cooled under a load, which was chosen to bring six trial glasses near their measured densities. So fast a quench leaves more disorder than a real glass has, and the composition may really crystallise or unmix.", "cell": "Number 2 of 6. One cell's values scatter about the glass's.", "atoms_in_the_cell": {"As": 30, "Sb": 22, "Se": 30, "Te": 19}, "structure": {"method": "A learned potential's quench, last relaxed in r²SCAN+rVV10 by our DFT code.", "cubic_cell_side_angstrom": 14.697, "positions_angstrom": {"As": [[7.06, 7.43, 14.0], [12.16, 7.49, 3.39], [6.44, 8.54, 2.7], [2.02, 3.79, 13.77], [0.54, 6.35, 3.68], [8.91, 10.26, 0.73], [12.05, 12.7, 1.25], [7.78, 4.63, 5.87], [13.96, 8.12, 4.97], [14.12, 1.74, 12.64], [8.34, 4.47, 8.26], [4.14, 13.87, 5.22], [13.97, 14.44, 11.14], [11.98, 2.81, 11.87], [7.58, 1.28, 13.87], [12.45, 3.19, 6.02], [13.4, 6.55, 6.83], [2.38, 1.63, 10.55], [0.95, 3.37, 11.55], [5.11, 8.07, 0.62], [3.76, 8.54, 7.52], [10.31, 5.96, 8.01], [10.8, 8.99, 10.11], [3.52, 2.59, 8.59], [2.58, 9.4, 2.42], [13.03, 9.3, 1.94], [0.52, 8.13, 1.77], [5.49, 13.81, 11.86], [6.39, 6.02, 12.04], [11.37, 5.43, 5.85]], "Sb": [[8.34, 1.24, 11.33], [12.89, 9.88, 12.87], [2.08, 0.94, 2.26], [6.79, 14.16, 5.77], [10.05, 3.16, 3.09], [14.02, 11.61, 7.16], [5.46, 13.46, 14.53], [5.53, 2.55, 3.06], [2.01, 7.4, 10.47], [0.31, 0.98, 8.96], [12.93, 14.65, 4.01], [10.5, 12.47, 6.26], [1.53, 11.66, 10.23], [10.02, 0.54, 0.04], [7.48, 11.99, 8.86], [4.25, 11.23, 4.83], [4.29, 5.61, 1.27], [8.87, 7.74, 1.78], [8.81, 8.01, 7.09], [7.9, 3.86, 14.49], [4.24, 10.03, 12.91], [0.23, 7.03, 13.99]], "Se": [[13.66, 11.37, 9.73], [13.72, 11.8, 14.42], [4.29, 14.29, 2.85], [7.93, 13.36, 11.63], [12.66, 3.17, 3.61], [1.25, 13.46, 12.08], [4.66, 11.79, 10.92], [8.54, 4.85, 12.15], [6.36, 5.08, 2.72], [3.43, 11.8, 14.58], [1.74, 11.03, 3.97], [11.32, 7.15, 11.67], [13.09, 0.15, 1.29], [4.05, 10.93, 7.41], [10.38, 1.83, 5.85], [10.71, 10.77, 11.78], [9.84, 13.05, 8.69], [1.62, 9.33, 12.44], [5.31, 4.44, 13.55], [12.77, 12.07, 3.48], [2.62, 6.16, 13.34], [6.66, 6.76, 6.26], [11.66, 10.21, 6.81], [5.11, 4.13, 9.5], [7.06, 10.84, 2.19], [3.02, 3.14, 3.36], [12.75, 13.87, 6.96], [10.93, 0.67, 11.57], [11.91, 8.29, 0.06], [4.4, 8.31, 9.87]], "Te": [[9.33, 2.06, 8.16], [5.95, 14.36, 8.41], [0.54, 4.76, 6.22], [9.16, 0.49, 2.76], [14.59, 4.43, 0.47], [4.03, 1.19, 14.49], [3.02, 7.23, 4.0], [1.15, 8.61, 8.02], [12.59, 3.79, 9.46], [10.13, 9.03, 3.99], [1.78, 13.48, 8.01], [7.53, 9.86, 13.18], [0.89, 0.33, 4.83], [13.46, 5.94, 10.97], [7.52, 11.32, 6.0], [8.22, 8.4, 9.88], [10.89, 3.26, 0.31], [2.87, 5.08, 8.17], [5.82, 2.87, 5.9]]}}, "density": {"method": "The volume that VASP's r²SCAN+rVV10 gave after the learned potential's quench.", "known_error": "It was about 4% under the measured density in 32 chalcogenide glasses and films.", "g_per_cm3": 5.08}, "thermal_conductivity": {"method": "Calculated by the harmonic theory of Allen and Feldman, in r²SCAN+rVV10 without spin, by our plane-wave PAW DFT code. That relaxed the cell's atoms again at its volume, to 0.003 eV/Å, and found its force constants by perturbation theory, at 300 eV and Γ. They were interpolated to 4×4×4 wavevectors, with the long-ranged forces of the Born charges. A mode's diffusivity sums its couplings to the others by the heat flux, and we gave that sum's delta function a Gaussian's standard deviation of 0.33 meV, which is four spacings of the lower half of the modes. The modes have Bose–Einstein statistics, and the structure is frozen at every temperature. Anharmonicity, the long free paths of sound waves, any electrons' heat and a film's interfaces are left out.", "known_error": "It usually reads low, and it failed its check on changes. For about 35 chalcogenide glasses and films at room temperature, it gave a median of about 0.75 of the measured value, and 0.6 to 1.15 for eight in ten. Most bulk selenides read about 0.7, as did Ge₂Sb₂Te₅, the best-measured film, while one laboratory's films and two Te-rich glasses mostly read high. It followed the changes among bulk Ge–Ga–Se glasses, but among like tellurides it did worse than assuming none. Other temperatures are unchecked, and many such glasses soften or crystallise below 600 K.", "cautions": ["Some of these results are doubtful; see the notes after them."], "at_300_k_w_per_m_k": 0.139, "along_x_y_and_z_at_300_k_w_per_m_k": [0.139, 0.129, 0.15], "by_temperature_w_per_m_k": {"100 K": 0.129, "150 K": 0.135, "200 K": 0.138, "250 K": 0.139, "300 K": 0.139, "400 K": 0.14, "500 K": 0.14, "600 K": 0.141}, "notes_on_the_results": {"cautions": ["In this cell, some interpolated modes away from Γ are imaginary, and are left out."]}}, "dielectric_response": {"method": "Perturbation theory in r²SCAN+rVV10 by our DFT code, on one shifted k-point, with the ions' part from the harmonic modes at Γ. One soft mode can dominate that part in a cell.", "known_error": "These weren't checked against measurements, and defect levels in a quenched cell's gap can inflate them. In 99 chalcogenide cells the electronic constant was a median 6% above that of a method in VASP, and the static one 9%. In this cell, the program warned that the k-points may be too few for this response.", "electronic_dielectric_constant": 11.9, "static_dielectric_constant": 21.3, "mean_born_charges_e": {"As": 0.61, "Sb": 2.79, "Se": -1.88, "Te": -1.22}}, "notes_on_the_results": {"remarks": ["1 of the 6 melts showed Bragg peaks at first, and ended amorphous only when cooled again, faster."]}, "run_times": ["r²SCAN+rVV10 relaxation, perturbation theory with a field and Allen–Feldman sums in our DFT code (101 atoms): 2,738 s on 16 vCPUs (AMD EPYC)."]}